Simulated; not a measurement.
{"formula": "SrRh2", "space_group": "Fd-3m", "property": "surface energy and work function", "of": {"face": "(1 1 0)", "termination": "half a plane of Rh, with SrRh at 1.36 Å beneath it as cut"}, "method": {"name": "r²SCAN on a slab", "program": "dft", "known_error": "In our r²SCAN tests on four faces of Fe and Ni, work functions were 0.25 to 1.0 eV too low, and Fe's mean surface energy matched measurement; other magnets' are untested."}, "notes": ["The slab was started in the crystal's magnetic order, and no other was tried at the face.", "The surface stress is rough: in our test on one face of a metal, it went from 0.8 to 1.9 N/m with the mesh and the thickness.", "The cut leaves half of one plane on each side, and a face that ends in a whole plane can have very different values.", "The cut breaks 33.4 Sr–Rh (3.19 Å), 14.3 Rh–Rh (2.72 Å) and 4.8 Sr–Sr (3.33 Å) bonds per nm², for the two new faces together.", "The slab is bare and stoichiometric. A learned potential (PET-OMat) chose its cut and starting positions, from which r²SCAN relaxed it. A reconstruction may have been missed, and no other thickness was tried."], "caution": "The crystal's structure or ground state is in some doubt; see the notes after the results.", "values": {"surface_energy_J_per_m2": 1.42, "work_function_eV": 3.36, "tensile_surface_stress_averaged_over_directions_N_per_m": 0.6, "outer_atoms_move_out_from_slab_middle_A": {"Rh": -0.22}}, "structure": {"origin_choice": 2, "cell": {"a": 7.694}, "sites": [["Sr", "8a", 0.125, 0.125, 0.125], ["Rh", "16d", 0.5, 0.5, 0.5]], "relaxed_in": "r²SCAN", "starting_structure": "a measured one from the Crystallography Open Database", "slab": {"atoms": 24, "thickness_A": 10.9, "surface_cell": {"a": 5.44, "b": 7.69, "gamma": 90.0}}}, "ground_state": {"method": "r²SCAN", "program": "dft", "energy_above_hull_meV_per_atom": 0, "magnetic_order": "ferromagnetic"}, "notes_on_the_results": {"notes": ["Another cut of this face gives 1.5 J/m², as the mean of its two sides.", "The remaining notes are on the crystal's structure and ground state.", "DFT often gives a metal weak moments that the real one lacks, so this one's may not be real."]}, "run_times": {"this_property": ["The learned potential PET-OMat, first guess at the structure, which DFT may not use (6 atoms): 10 s on 4 vCPUs (AMD EPYC).", "The learned potential PET-OMat, screening and relaxations of candidate slabs, 3 runs (at most 96 atoms): from 27 s (1 face) to 2.8 min (7 faces) on 16 vCPUs (AMD EPYC), summing to 3.9 min.", "r²SCAN relaxation in a fixed cell, 10 runs (spin-polarised, cell with vacuum): from 60 s (18 atoms, 49 k-points, 4 steps) to 4.8 min (36 atoms, 25 k-points, 7 steps) on 16 vCPUs (Intel Xeon), summing to 30 min.", "r²SCAN single point, 10 runs (spin-polarised): from 41 s (18 atoms, 100 k-points, cell with vacuum) to 5.2 min (24 atoms, 80 k-points, cell with vacuum) on 16 vCPUs, summing to 29 min.", "r²SCAN single point, 3 runs (6 atoms, spin-polarised): from 2.0 min (1,500 k-points) to 2.6 min (1,920 k-points) on 4 vCPUs (Intel Xeon), summing to 6.8 min.", "Together these used 17 vCPU-hours.", "These runs were for 7 cuts of its faces together."]}}